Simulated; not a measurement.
{"series": "A metal's adatom takes a ligand from the terrace and desorbs (the metal and its face: Mo on Mo(110); the element that it takes: Cl; the atoms of that element that it already has: 4; its other ligands, which are O atoms: 0)", "what_changes": "the atoms of that element on the cell's terrace", "about": "These values are gathered from the members' own records, and the series may have further members that aren't given here. A pair of members is compared in the methods that have both. The methods disagree on it if two put it in opposite orders, each by more than any stated margin, and it's otherwise too close to tell if one is within that margin. Signs are counted likewise. A percentage is null where the mean size is within the margin. Agreement between methods doesn't show that they're right.", "quantities": [{"quantity": "the reaction energy of the ligand's uptake, to the lowest adsorbed product found, in eV", "methods_and_checks": ["Plane-wave PAW DFT on slabs in the DFT code, with no zero-point terms. A learned potential proposed the structures, r²SCAN+rVV10 converged them, and any other method is a single point on those. This sort of step hasn't been checked against measurements. In a related check of 14 measured bonds of H, O, Cl and I atoms to metals, r²SCAN+rVV10 overbound by a mean 12% (28% in the four with a halogen), where RPBE erred by 5%. RPBE has no dispersion term, so can put a state that dispersion binds, as it does a large adsorbed molecule, far too high. The methods' agreement is therefore also counted without it."], "members": [{"member": "1", "note": "No minimum of the adsorbed product was found."}, {"member": "4", "note": "Its own record lists a doubt. One of its adsorbed product's ligands still sits in a hollow of the terrace.", "r²SCAN+rVV10": 0.9, "rev-vdW-DF2": 0.86, "RPBE": 0.73}, {"member": "6", "note": "Its own record lists a doubt. It counts from a form of the surface 0.41 eV below the prepared one.", "r²SCAN+rVV10": 0.23, "rev-vdW-DF2": 0.13, "RPBE": -0.26}], "agreement": {"margin": 0.03, "all methods but RPBE": {"on_each_member's_sign": {"agree": 2, "disagree": 0}, "on_each_pair's_order": {"agree": 1, "disagree": 0}}, "all methods": {"on_each_member's_sign": {"agree": 1, "disagree": 1}, "on_each_pair's_order": {"agree": 1, "disagree": 0}}, "rev-vdW-DF2 against r²SCAN+rVV10": {"on_each_member's_sign": {"agree": 2, "disagree": 0}, "on_each_pair's_order": {"agree": 1, "disagree": 0}, "mean_difference": -0.07, "mean_absolute_difference_as_percent_of_the_mean_size": 12.4, "mean_absolute_difference_in_changes_between_members_as_percent_of_their_mean_size": 9.0}, "RPBE against r²SCAN+rVV10": {"on_each_member's_sign": {"agree": 1, "disagree": 1}, "on_each_pair's_order": {"agree": 1, "disagree": 0}, "mean_difference": -0.33, "mean_absolute_difference_as_percent_of_the_mean_size": 58.4, "mean_absolute_difference_in_changes_between_members_as_percent_of_their_mean_size": 47.8}}}, {"quantity": "the desorption energy of the lowest adsorbed product found, in eV", "methods_and_checks": ["Plane-wave PAW DFT on slabs in the DFT code, with no zero-point terms. A learned potential proposed the structures, r²SCAN+rVV10 converged them, and any other method is a single point on those. This sort of step hasn't been checked against measurements. In a related check of 14 measured bonds of H, O, Cl and I atoms to metals, r²SCAN+rVV10 overbound by a mean 12% (28% in the four with a halogen), where RPBE erred by 5%. RPBE has no dispersion term, so can put a state that dispersion binds, as it does a large adsorbed molecule, far too high. The methods' agreement is therefore also counted without it."], "members": [{"member": "1", "note": "No minimum of the adsorbed product was found."}, {"member": "4", "note": "Its own record lists a doubt. One of its adsorbed product's ligands still sits in a hollow of the terrace.", "r²SCAN+rVV10": 6.98, "rev-vdW-DF2": 6.4, "RPBE": 3.97}, {"member": "6", "note": "Its own record lists a doubt.", "r²SCAN+rVV10": 6.55, "rev-vdW-DF2": 5.94, "RPBE": 3.61}], "agreement": {"margin": 0.03, "all methods but RPBE": {"on_each_member's_sign": {"agree": 2, "disagree": 0}, "on_each_pair's_order": {"agree": 1, "disagree": 0}}, "all methods": {"on_each_member's_sign": {"agree": 2, "disagree": 0}, "on_each_pair's_order": {"agree": 1, "disagree": 0}}, "rev-vdW-DF2 against r²SCAN+rVV10": {"on_each_member's_sign": {"agree": 2, "disagree": 0}, "on_each_pair's_order": {"agree": 1, "disagree": 0}, "mean_difference": -0.595, "mean_absolute_difference_as_percent_of_the_mean_size": 8.8, "mean_absolute_difference_in_changes_between_members_as_percent_of_their_mean_size": 7.0}, "RPBE against r²SCAN+rVV10": {"on_each_member's_sign": {"agree": 2, "disagree": 0}, "on_each_pair's_order": {"agree": 1, "disagree": 0}, "mean_difference": -2.98, "mean_absolute_difference_as_percent_of_the_mean_size": 44.0, "mean_absolute_difference_in_changes_between_members_as_percent_of_their_mean_size": 16.3}}}, {"quantity": "the reaction energy, to the product in the gas, in eV", "methods_and_checks": ["Plane-wave PAW DFT on slabs in the DFT code, with no zero-point terms. A learned potential proposed the structures, r²SCAN+rVV10 converged them, and any other method is a single point on those. This sort of step hasn't been checked against measurements. In a related check of 14 measured bonds of H, O, Cl and I atoms to metals, r²SCAN+rVV10 overbound by a mean 12% (28% in the four with a halogen), where RPBE erred by 5%. RPBE has no dispersion term, so can put a state that dispersion binds, as it does a large adsorbed molecule, far too high. The methods' agreement is therefore also counted without it."], "members": [{"member": "1", "note": "Its own record lists a doubt.", "r²SCAN+rVV10": 8.25, "rev-vdW-DF2": 7.64, "RPBE": 5.31}, {"member": "4", "note": "Its own record lists a doubt. One of its adsorbed product's ligands still sits in a hollow of the terrace.", "r²SCAN+rVV10": 7.88, "rev-vdW-DF2": 7.25, "RPBE": 4.7}, {"member": "6", "note": "Its own record lists a doubt. It counts from a form of the surface 0.41 eV below the prepared one.", "r²SCAN+rVV10": 6.78, "rev-vdW-DF2": 6.07, "RPBE": 3.35}], "agreement": {"margin": 0.03, "all methods but RPBE": {"on_each_member's_sign": {"agree": 3, "disagree": 0}, "on_each_pair's_order": {"agree": 3, "disagree": 0}}, "all methods": {"on_each_member's_sign": {"agree": 3, "disagree": 0}, "on_each_pair's_order": {"agree": 3, "disagree": 0}}, "rev-vdW-DF2 against r²SCAN+rVV10": {"on_each_member's_sign": {"agree": 3, "disagree": 0}, "on_each_pair's_order": {"agree": 3, "disagree": 0}, "mean_difference": -0.65, "mean_absolute_difference_as_percent_of_the_mean_size": 8.5, "mean_absolute_difference_in_changes_between_members_as_percent_of_their_mean_size": 6.8}, "RPBE against r²SCAN+rVV10": {"on_each_member's_sign": {"agree": 3, "disagree": 0}, "on_each_pair's_order": {"agree": 3, "disagree": 0}, "mean_difference": -3.18, "mean_absolute_difference_as_percent_of_the_mean_size": 41.7, "mean_absolute_difference_in_changes_between_members_as_percent_of_their_mean_size": 33.3}}}]}